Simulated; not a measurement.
{"step": "SiClN(CH3)2* → N(CH3)2* + SiCl*", "face": "HfSi(210)", "about": "Part of a network of reactions for the thermal atomic layer deposition of HfSi on itself. The slab was cut from the crystal at rev-vdW-DF2's lattice (a = 6.878, b = 3.778, c = 5.234 Å), and is 6.0 Å thick, with its lowest 42% of atoms held and Si outermost. In rev-vdW-DF2 it had the lowest surface energy of 39 endings of 9 low-index faces that aren't polar, each in its smallest cell, at chemical potentials midway between those of the film's equilibria with its two neighbouring solids. In rev-vdW-DF2's tests of this slab with Cl, CO and an adatom, a finer k-mesh than the energies' moved an energy of adsorption by up to 0.004 eV (0.2%), a wider cell (where the site was the same) by 0.009 eV (0.5%), and more held layers by 0.07 eV (4.1%), where the percentages are of those energies' mean size.", "method": "Plane-wave PAW DFT in our DFT code. rev-vdW-DF2 made the structures and vibrations, from starts that learned potentials proposed, and r²SCAN+rVV10, optB88-vdW and RPBE are single points on those structures. optB88-vdW is close kin to rev-vdW-DF2, so their agreement shows little, and RPBE has no dispersion, so it binds large fragments too weakly. A star marks what is adsorbed. Each fragment is alone in its cell on a clean face, where a film that grows is crowded and rough. Energies are electronic, with no zero-point energy unless they say so. The slab is Hf24Si24, with its lowest 20 atoms held, in a cell of 1.07 nm² by 22.5 Å, with a dipole correction. Its k-mesh is 2×2 shifted for structures and 3×3 for energies, which are extrapolated from a Gaussian smearing of 0.2 eV. Each energy had a search for lower electronic states. rev-vdW-DF2's also tested for a magnet, and the other methods have spin only where it found one. Wavenumbers are with the slab held still, so by the reduced mass the stretch of a bond to one of its atoms is too low, by up to about half where that atom is much the lighter. Reactants and products are each at their lowest found, and apart, from runs that aren't among those timed here. Atoms count as bonded within 1.22 times the sum of their covalent radii plus 0.1 Å, and hollows of different stacking aren't told apart.", "search": "The learned potential PET-MAD began 18 scans and 40 guesses with the bonds half made, and refined the lowest, which it also tried at 24 other places. Another learned potential climbed from 32 copies of the lowest tops. DFT tried 4 of the lowest paths, and a lower one may exist. Moves between sites and conformers are taken to be faster than the step. One calculator jumped between all these structures, which is the likely cause of any warning on its trajectory's energy.", "known_errors": ["Against 15 barriers of small molecules on Ru, Rh, Ir and NiAl, derived from measurements (three are those of functionals that match molecular beams, one of them RPBE), the mean absolute error was 0.41 eV (46% of the mean size) in rev-vdW-DF2, 0.50 (55%) in r²SCAN+rVV10, 0.35 (39%) in optB88-vdW and 0.16 (18%) in RPBE. On average rev-vdW-DF2 put the 7 from the gas 0.56 eV (77%) too low, the 5 splittings on the surface 0.29 eV (31%) too low and the 3 recombinations 0.28 eV (22%) too high. In rev-vdW-DF2, 29 differences between them of over 0.2 eV (0.87 on average) were 58% off, and 86% had the right sign. So rev-vdW-DF2 missed our pass mark (0.2 eV and 25%, with differences under 50% off and 85% right in sign). RPBE met it. Trends between faces are barely tested. No measured case had a halogen, a precursor or a large ligand, or was on Mo or a silicide.", "A random 162 steps were searched again on PET-MAD alone, about three times as hard and from another seed. In rev-vdW-DF2 its top was over 0.1 eV lower (about 14% of a typical barrier) in 24, and that much higher in 11. Only 10 of the lower ones were converged saddles that lead to the products, and those were at most 0.5 eV lower.", "As a test of the program alone, VASP made r²SCAN+rVV10 single points on the same structures for 1099 steps of smaller fragments without spin. Its barriers differed from our DFT code's by a mean 0.004 eV (0.6% of their mean size), and by at most 0.03."], "outcome": "The top is a saddle that was converged on DFT's forces, with a negative curvature along its mode. DFT relaxations from its two sides gave the structures before and after it. Those could stop at 0.05 eV/Å, so either may be a shelf and no true minimum.", "top_above_the_reactants_eV": {"rev-vdW-DF2": 0.87, "r²SCAN+rVV10": 1.13, "optB88-vdW": 0.85, "RPBE": 0.96, "range": "0.28 eV, 29% of their mean size (0.28 eV without RPBE)"}, "reaction_energy_eV": {"rev-vdW-DF2": 0.46, "r²SCAN+rVV10": 0.64, "optB88-vdW": 0.42, "RPBE": 0.4, "range": "0.24 eV, 50% of their mean size (0.22 eV without RPBE)", "signs": "agree"}, "rates": {"about": "By transition-state theory, at kT/h over the highest in free energy of the top and the two sides, with no tunnelling, diffusion or count of equivalent paths. Where two fragments meet, a constant is per site, and is to be multiplied by both coverages. The adsorbate's atoms vibrate harmonically on a rigid slab, with imaginary modes and those under 50 cm⁻¹ raised to that, which understates the entropy of what is loosely bound.", "°C": [200, 300, 400], "forward": {"rev-vdW-DF2_zero_point_change_to_the_top_eV": -0.07, "rev-vdW-DF2_prefactor_over_the_top_at_300_°C_per_s": "2.7e+13", "log10_rate_constant_per_s": {"rev-vdW-DF2": [4.9, 6.5, 7.6], "r²SCAN+rVV10": [2.0, 4.1, 5.5], "optB88-vdW": [5.1, 6.6, 7.7], "RPBE": [3.9, 5.6, 6.8], "range": [3.1, 2.5, 2.2], "range_without_RPBE": [3.1, 2.5, 2.2]}}, "backward": {"rev-vdW-DF2_zero_point_change_to_the_top_eV": -0.01, "rev-vdW-DF2_prefactor_over_the_top_at_300_°C_per_s": "2.2e+12", "log10_rate_constant_per_s": {"rev-vdW-DF2": [8.1, 8.9, 9.4], "r²SCAN+rVV10": [7.1, 8.1, 8.7], "optB88-vdW": [7.8, 8.6, 9.2], "RPBE": [6.4, 7.5, 8.2], "range": [1.7, 1.4, 1.2], "range_without_RPBE": [1.0, 0.8, 0.7]}}}, "in_rev-vdW-DF2": {"apart": {"SiClN(CH3)2*": "N to 1 Hf; Si to 2 Hf and 1 Si", "N(CH3)2*": "N to 1 Hf", "SiCl*": "Si to 2 Hf and 1 Si; Cl to 1 Hf"}, "along_the_path": {"before": {"eV_against_the_top_on_the_structures_mesh": -0.69, "parting_N5–Si10_Å": 1.84, "bonded": "N to 1 Hf; Si to 3 Hf and 1 Si; Cl to 1 Hf"}, "top": {"eV_against_the_top_on_the_structures_mesh": 0.0, "parting_N5–Si10_Å": 2.81, "bonded": "N to 1 Hf; Si to 3 Hf and 1 Si; Cl to 1 Hf"}, "after": {"eV_against_the_top_on_the_structures_mesh": -0.15, "parting_N5–Si10_Å": 3.43, "bonded": "N to 1 Hf; Si to 3 Hf and 1 Si; Cl to 1 Hf"}}, "at_the_top": {"bonds_to_the_slab_Å": {"N5–Hf(s)": [2.11], "Si10–Hf(s)": [2.62, 3.18, 3.26], "Si10–Si(s)": [2.83], "Cl11–Hf(s)": [2.56]}, "own_bonds_Å": {"C1–N5": 1.47, "N5–C6": 1.47, "Si10–Cl11": 2.36}, "bader_charge_e": -0.92, "bader_charges_e": {"C1": 0.32, "N5": -1.11, "C6": 0.3, "Si10": 0.24, "Cl11": -0.68}, "work_function_eV": {"clean": 4.4, "with_it": 4.21}, "d_band_centre_of_the_bonded_atoms_when_clean_eV": 1.4, "largest_move_of_a_slab_atom_Å": 0.37, "wavenumbers_cm-1": "80i 64 69 90 98 113 134 178 202 214 225 281 293 336 505 920 1009 1053 1092 1105 1202 1375 1400 1415 1423 1433 1443 2872 2880 2920 2925 3011 3017", "structure_Å": "C1 0.00 0.00 2.94; H2 -0.11 -1.03 3.32; H3 -0.93 0.28 2.43; H4 0.14 0.67 3.80; N5 1.15 0.08 2.03; C6 2.36 -0.12 2.85; H7 3.26 -0.20 2.22; H8 2.26 -1.04 3.45; H9 2.50 0.73 3.55; Si10 0.97 2.83 1.50; Cl11 -1.04 3.88 2.17; Hf(s) 1.27 0.08 -0.08; Si(s) -0.51 2.13 -0.81; Hf(s) 1.93 3.38 -0.88; Hf(s) -1.05 4.69 -0.26"}}, "run_times": ["a search for a fragment's poses with the learned potential PET-MAD (59 atoms): 379 s on 16 vCPUs (Intel Xeon).", "a search for a step's saddles with the learned potential PET-MAD (59 atoms): 1,028 s on 16 vCPUs (AMD EPYC).", "rev-vdW-DF2 search for a saddle and its ends in our DFT code, with the learned potential PET-MAD choosing the steps, 2 runs (59 atoms): 453 to 997 s each on 16 vCPUs (Intel Xeon).", "rev-vdW-DF2 relaxation of a slab in our DFT code (48 atoms): 69 s on 16 vCPUs (Intel Xeon).", "rev-vdW-DF2 single point on a slab in our DFT code, with a search for lower electronic states, 3 runs (48 to 59 atoms): 25 to 302 s each on 16 vCPUs (AMD EPYC, Intel Xeon).", "r²SCAN+rVV10 single point on a slab in our DFT code, with a search for lower electronic states, 2 runs (48 to 59 atoms): 90 to 140 s each on 16 vCPUs (AMD EPYC).", "optB88-vdW single point on a slab in our DFT code, with a search for lower electronic states, 2 runs (48 to 59 atoms): 50 to 71 s each on 16 vCPUs (AMD EPYC, Intel Xeon).", "RPBE single point on a slab in our DFT code, with a search for lower electronic states, 2 runs (48 to 59 atoms): 24 to 66 s each on 16 vCPUs (AMD EPYC, Intel Xeon).", "searches for saddles and their ends with a learned potential, and not DFT (59 atoms): 13 s on one shared H100.", "rev-vdW-DF2 force constants of an adsorbate by finite differences in our DFT code, 2 runs (59 atoms): 305 to 2,062 s each on 16 vCPUs (AMD EPYC, Intel Xeon)."]}